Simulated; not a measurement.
{"series": "Hf0.5Zr0.5O2 with 2 Ge on cation sites, in a cell of 32 formula units, as a (001) film", "what_changes": "the strain", "about": "These values are gathered from the members' own records, and the series may have further members that aren't given here. A pair of members is compared in the methods that have both. The methods disagree on it if two put it in opposite orders, each by more than any stated margin, and it's otherwise too close to tell if one is within that margin. Signs are counted likewise. A percentage is null where the mean size is within the margin. Agreement between methods doesn't show that they're right.", "quantities": [{"quantity": "the monoclinic (P2₁/c) phase's energy over that of the polar phase in the film's named orientation, in meV per formula unit", "methods_and_checks": ["DFT, from structures that the learned potential PET-MAD proposed. Each semilocal functional has its own relaxations, and any other method is a single point on those of r²SCAN+rVV10. A film is a bulk cell, strained from its own composition's stress-free polar phase. This phase takes its lowest orientation on that plane in r²SCAN+rVV10, while the polar one that it's set against isn't turned. The other methods mostly keep that orientation, which needn't be their lowest. The nearest checks against measurements follow, for r²SCAN+rVV10. The tetragonal phase's energy over the monoclinic's at 0 K, against the heats of that change in hot HfO2 and ZrO2: 28% too high on 2 values (mark 30%); the change is 98% off. This missed our marks. Whether the dopants with which one lab found a high remanent polarisation (Y, La, Sr, Ba, Nd, Sm and Er) favour polar over monoclinic HfO2, at 6.25%, more than those with a low one (Al, Ga, In, Mg, Co and Ni): 42 of 42 pairs go the right way. This met our marks. The order within either group wasn't tested. Which way HfO2's phases move with more Y, Sr, Ba, Mg or Ce, against experiment: 5 of 6 go the right way. This met our marks. The wrong one is Mg's."], "members": [{"member": "-3%", "r²SCAN+rVV10": -41.8, "r²SCAN": -55.5, "PBEsol": -58.2, "LDA": -48.6, "HSE06": -66.5}, {"member": "-2%", "r²SCAN+rVV10": -33.1, "r²SCAN": -44.6, "PBEsol": -48.8, "LDA": -39.6, "HSE06": -55.0}, {"member": "-1%", "r²SCAN+rVV10": -23.9, "r²SCAN": -33.9, "PBEsol": -41.1, "LDA": -33.2, "HSE06": -44.3}, {"member": "0%", "r²SCAN+rVV10": -15.4, "r²SCAN": -23.7, "PBEsol": -34.4, "LDA": -27.9, "HSE06": -34.4}, {"member": "1%", "r²SCAN+rVV10": -35.9, "r²SCAN": -50.9, "PBEsol": -51.2, "LDA": -40.3, "HSE06": -59.3}, {"member": "2%", "note": "The polar phase isn't kept in r²SCAN.", "r²SCAN+rVV10": -61.3, "PBEsol": -76.9, "LDA": -69.4, "HSE06": -81.8}, {"member": "3%", "note": "No value, as the polar phase relaxed to a structure nearer to the monoclinic phase."}], "agreement": {"margin": 2.0, "all methods": {"on_each_member's_sign": {"agree": 6, "disagree": 0}, "on_each_pair's_order": {"agree": 14, "disagree": 0, "too_close_to_tell": 1}}, "PBEsol against r²SCAN+rVV10": {"on_each_member's_sign": {"agree": 6, "disagree": 0}, "on_each_pair's_order": {"agree": 15, "disagree": 0}, "mean_difference": -16.5, "mean_absolute_difference_as_percent_of_the_mean_size": 46.9, "mean_absolute_difference_in_changes_between_members_as_percent_of_their_mean_size": 8.4}, "LDA against r²SCAN+rVV10": {"on_each_member's_sign": {"agree": 6, "disagree": 0}, "on_each_pair's_order": {"agree": 14, "disagree": 0, "too_close_to_tell": 1}, "mean_difference": -7.93, "mean_absolute_difference_as_percent_of_the_mean_size": 22.5, "mean_absolute_difference_in_changes_between_members_as_percent_of_their_mean_size": 17.6}, "HSE06 against r²SCAN+rVV10": {"on_each_member's_sign": {"agree": 6, "disagree": 0}, "on_each_pair's_order": {"agree": 15, "disagree": 0}, "mean_difference": -21.7, "mean_absolute_difference_as_percent_of_the_mean_size": 61.4, "mean_absolute_difference_in_changes_between_members_as_percent_of_their_mean_size": 13.6}, "r²SCAN against r²SCAN+rVV10": {"on_each_member's_sign": {"agree": 5, "disagree": 0}, "on_each_pair's_order": {"agree": 10, "disagree": 0}, "mean_difference": -11.7, "mean_absolute_difference_as_percent_of_the_mean_size": 39.0, "mean_absolute_difference_in_changes_between_members_as_percent_of_their_mean_size": 26.4}}}, {"quantity": "the tetragonal (P4₂/nmc) phase's energy over that of the polar phase in the film's named orientation, in meV per formula unit", "methods_and_checks": ["DFT, from structures that the learned potential PET-MAD proposed. Each semilocal functional has its own relaxations, and any other method is a single point on those of r²SCAN+rVV10. A film is a bulk cell, strained from its own composition's stress-free polar phase. This phase takes its lowest orientation on that plane in r²SCAN+rVV10, while the polar one that it's set against isn't turned. The other methods mostly keep that orientation, which needn't be their lowest. The nearest checks against measurements follow, for r²SCAN+rVV10. The tetragonal phase's energy over the monoclinic's at 0 K, against the heats of that change in hot HfO2 and ZrO2: 28% too high on 2 values (mark 30%); the change is 98% off. This missed our marks. Whether the dopants with which one lab found a high remanent polarisation (Y, La, Sr, Ba, Nd, Sm and Er) favour polar over monoclinic HfO2, at 6.25%, more than those with a low one (Al, Ga, In, Mg, Co and Ni): 42 of 42 pairs go the right way. This met our marks. The order within either group wasn't tested. Which way HfO2's phases move with more Y, Sr, Ba, Mg or Ce, against experiment: 5 of 6 go the right way. This met our marks. The wrong one is Mg's."], "members": [{"member": "-3%", "note": "Its own record lists a doubt. The cell that is listed as tetragonal is so only on average. It has distorted with the cell's own period, and only 50% of the Hf and Zr that could have eight bonds keep them. An undistorted tetragonal phase would lie higher.", "r²SCAN+rVV10": -31.3, "r²SCAN": -31.8, "PBEsol": -31.1, "LDA": -37.5, "HSE06": -42.8}, {"member": "-2%", "r²SCAN+rVV10": 1.4, "r²SCAN": 6.1, "PBEsol": 1.9, "LDA": -13.1, "HSE06": -1.8}, {"member": "-1%", "note": "Its own record lists a doubt. Of the Hf and Zr that could have eight bonds in the tetragonal cell, fewer keep them in r²SCAN (50%) than in r²SCAN+rVV10 (90%). So that cell has distorted there, and part of the difference between the functionals is one of structure.", "r²SCAN+rVV10": 6.2, "PBEsol": 8.6, "LDA": -2.0, "HSE06": 3.5}, {"member": "0%", "note": "Its own record lists a doubt. The cell that is listed as tetragonal is so only on average. It has distorted with the cell's own period, and only 53% of the Hf and Zr that could have eight bonds keep them. An undistorted tetragonal phase would lie higher.", "r²SCAN+rVV10": 4.8, "r²SCAN": 4.5, "LDA": 3.3, "HSE06": 1.3}, {"member": "1%", "note": "Its own record lists a doubt. The cell that is listed as tetragonal is so only on average. It has distorted with the cell's own period, and only 43% of the Hf and Zr that could have eight bonds keep them. An undistorted tetragonal phase would lie higher.", "r²SCAN+rVV10": 0.6, "r²SCAN": -0.7, "PBEsol": 1.6, "LDA": 0.6, "HSE06": -3.2}, {"member": "2%", "note": "The polar phase isn't kept in r²SCAN. Its own record lists a doubt. The cell that is listed as tetragonal is so only on average. It has distorted with the cell's own period, and only 7% of the Hf and Zr that could have eight bonds keep them. An undistorted tetragonal phase would lie higher.", "r²SCAN+rVV10": -6.7, "PBEsol": -10.4, "LDA": -7.3, "HSE06": -14.0}, {"member": "3%", "note": "No value, as the polar phase relaxed to a structure nearer to the monoclinic phase."}]}, {"quantity": "the best-oriented polar phase's energy over that of the polar phase in the film's named orientation, in meV per formula unit", "methods_and_checks": ["DFT, from structures that the learned potential PET-MAD proposed. Each semilocal functional has its own relaxations, and any other method is a single point on those of r²SCAN+rVV10. A film is a bulk cell, strained from its own composition's stress-free polar phase. This phase takes its lowest orientation on that plane in r²SCAN+rVV10, while the polar one that it's set against isn't turned. The other methods mostly keep that orientation, which needn't be their lowest. The nearest checks against measurements follow, for r²SCAN+rVV10. The tetragonal phase's energy over the monoclinic's at 0 K, against the heats of that change in hot HfO2 and ZrO2: 28% too high on 2 values (mark 30%); the change is 98% off. This missed our marks. Whether the dopants with which one lab found a high remanent polarisation (Y, La, Sr, Ba, Nd, Sm and Er) favour polar over monoclinic HfO2, at 6.25%, more than those with a low one (Al, Ga, In, Mg, Co and Ni): 42 of 42 pairs go the right way. This met our marks. The order within either group wasn't tested. Which way HfO2's phases move with more Y, Sr, Ba, Mg or Ce, against experiment: 5 of 6 go the right way. This met our marks. The wrong one is Mg's."], "members": [{"member": "-3%", "r²SCAN+rVV10": -51.5, "r²SCAN": -48.4, "PBEsol": -52.2, "LDA": -57.5, "HSE06": -59.3}, {"member": "-2%", "r²SCAN+rVV10": -9.5, "r²SCAN": -5.6, "PBEsol": -10.4, "LDA": -14.3, "HSE06": -16.1}, {"member": "-1%", "r²SCAN+rVV10": 0.0, "r²SCAN": 0.0, "PBEsol": 0.0, "LDA": 0.0, "HSE06": 0.0}, {"member": "0%", "r²SCAN+rVV10": 0.0, "r²SCAN": 0.0, "PBEsol": 0.0, "LDA": 0.0, "HSE06": 0.0}, {"member": "1%", "r²SCAN+rVV10": -4.9, "r²SCAN": -4.9, "PBEsol": -4.5, "LDA": -4.5, "HSE06": -4.0}, {"member": "2%", "note": "The polar phase isn't kept in r²SCAN.", "r²SCAN+rVV10": -13.2, "PBEsol": -11.7, "LDA": -11.2, "HSE06": -13.2}, {"member": "3%", "note": "No value, as the polar phase relaxed to a structure nearer to the monoclinic phase."}], "agreement": {"margin": 2.0, "all methods": {"on_each_member's_sign": {"agree": 4, "disagree": 0, "too_close_to_tell": 2}, "on_each_pair's_order": {"agree": 12, "disagree": 1, "too_close_to_tell": 2}}, "PBEsol against r²SCAN+rVV10": {"on_each_member's_sign": {"agree": 4, "disagree": 0, "too_close_to_tell": 2}, "on_each_pair's_order": {"agree": 13, "disagree": 0, "too_close_to_tell": 2}, "mean_difference": 0.05, "mean_absolute_difference_as_percent_of_the_mean_size": 4.4, "mean_absolute_difference_in_changes_between_members_as_percent_of_their_mean_size": 5.1}, "LDA against r²SCAN+rVV10": {"on_each_member's_sign": {"agree": 4, "disagree": 0, "too_close_to_tell": 2}, "on_each_pair's_order": {"agree": 13, "disagree": 1, "too_close_to_tell": 1}, "mean_difference": -1.4, "mean_absolute_difference_as_percent_of_the_mean_size": 16.7, "mean_absolute_difference_in_changes_between_members_as_percent_of_their_mean_size": 18.4}, "HSE06 against r²SCAN+rVV10": {"on_each_member's_sign": {"agree": 4, "disagree": 0, "too_close_to_tell": 2}, "on_each_pair's_order": {"agree": 13, "disagree": 1, "too_close_to_tell": 1}, "mean_difference": -2.25, "mean_absolute_difference_as_percent_of_the_mean_size": 19.3, "mean_absolute_difference_in_changes_between_members_as_percent_of_their_mean_size": 21.0}, "r²SCAN against r²SCAN+rVV10": {"on_each_member's_sign": {"agree": 3, "disagree": 0, "too_close_to_tell": 2}, "on_each_pair's_order": {"agree": 8, "disagree": 0, "too_close_to_tell": 2}, "mean_difference": 1.4, "mean_absolute_difference_as_percent_of_the_mean_size": 10.6, "mean_absolute_difference_in_changes_between_members_as_percent_of_their_mean_size": 9.7}}}, {"quantity": "the polar phase's gap, in eV", "methods_and_checks": ["DFT, from structures that the learned potential PET-MAD proposed. Each semilocal functional has its own relaxations, and any other method is a single point on those of r²SCAN+rVV10. A film is a bulk cell, strained from its own composition's stress-free polar phase. The gap counts a defect's level. The nearest checks against measurements follow. The HSE06 gap, against a film of Hf0.5Zr0.5O2: 6% too high on 1 value (mark 10%). This met our marks."], "members": [{"member": "-3%", "r²SCAN+rVV10": 4.23, "r²SCAN": 4.25, "PBEsol": 3.57, "LDA": 3.57, "HSE06": 5.37}, {"member": "-2%", "r²SCAN+rVV10": 4.32, "r²SCAN": 4.34, "PBEsol": 3.66, "LDA": 3.68, "HSE06": 5.48}, {"member": "-1%", "r²SCAN+rVV10": 4.36, "r²SCAN": 4.38, "PBEsol": 3.7, "LDA": 3.71, "HSE06": 5.51}, {"member": "0%", "r²SCAN+rVV10": 4.4, "r²SCAN": 4.43, "PBEsol": 3.73, "LDA": 3.74, "HSE06": 5.55}, {"member": "1%", "r²SCAN+rVV10": 4.44, "r²SCAN": 4.48, "PBEsol": 3.78, "LDA": 3.78, "HSE06": 5.59}, {"member": "2%", "note": "The polar phase isn't kept in r²SCAN.", "r²SCAN+rVV10": 4.48, "PBEsol": 3.83, "LDA": 3.84, "HSE06": 5.63}, {"member": "3%", "note": "No value, as the polar phase relaxed to a structure nearer to the monoclinic phase."}], "agreement": {"margin": 0.03, "all methods": {"on_each_member's_sign": {"agree": 6, "disagree": 0}, "on_each_pair's_order": {"agree": 13, "disagree": 0, "too_close_to_tell": 2}}, "PBEsol against r²SCAN+rVV10": {"on_each_member's_sign": {"agree": 6, "disagree": 0}, "on_each_pair's_order": {"agree": 14, "disagree": 0, "too_close_to_tell": 1}, "mean_difference": -0.66, "mean_absolute_difference_as_percent_of_the_mean_size": 15.1, "mean_absolute_difference_in_changes_between_members_as_percent_of_their_mean_size": 6.1}, "LDA against r²SCAN+rVV10": {"on_each_member's_sign": {"agree": 6, "disagree": 0}, "on_each_pair's_order": {"agree": 13, "disagree": 0, "too_close_to_tell": 2}, "mean_difference": -0.652, "mean_absolute_difference_as_percent_of_the_mean_size": 14.9, "mean_absolute_difference_in_changes_between_members_as_percent_of_their_mean_size": 10.3}, "HSE06 against r²SCAN+rVV10": {"on_each_member's_sign": {"agree": 6, "disagree": 0}, "on_each_pair's_order": {"agree": 14, "disagree": 0, "too_close_to_tell": 1}, "mean_difference": 1.15, "mean_absolute_difference_as_percent_of_the_mean_size": 26.3, "mean_absolute_difference_in_changes_between_members_as_percent_of_their_mean_size": 6.1}, "r²SCAN against r²SCAN+rVV10": {"on_each_member's_sign": {"agree": 5, "disagree": 0}, "on_each_pair's_order": {"agree": 10, "disagree": 0}, "mean_difference": 0.026, "mean_absolute_difference_as_percent_of_the_mean_size": 0.6, "mean_absolute_difference_in_changes_between_members_as_percent_of_their_mean_size": 10.0}}}, {"quantity": "the barrier to uniform reversal by the tetragonal structure, in meV per formula unit", "methods_and_checks": ["DFT, from structures that the learned potential PET-MAD proposed. Each semilocal functional has its own relaxations, and any other method is a single point on those of r²SCAN+rVV10. A film is a bulk cell, strained from its own composition's stress-free polar phase. A barrier is its top over the starting state, so it leaves out the larger climb from any lower structure on the way. Barriers have no measured values. The nearest checks against measurements follow, for r²SCAN+rVV10. The steepest slope of a uniform reversal's energy against its polarisation, on the route where it's least, against the coercive fields along c of (111) HfO2 films with Ce, Y or Zr: 7.7 times as large on 5 values (mark 50%). This missed our marks. Films switch by nuclei and moving walls."], "members": [{"member": "-3%", "r²SCAN+rVV10": 73.5, "r²SCAN": 71.7, "PBEsol": 64.5, "LDA": 63.8, "HSE06": 67.0}, {"member": "-2%", "r²SCAN+rVV10": 42.8, "r²SCAN": 41.3, "PBEsol": 40.2, "LDA": 38.7, "HSE06": 36.6}, {"member": "-1%", "r²SCAN+rVV10": 39.1, "r²SCAN": 37.5, "PBEsol": 37.6, "LDA": 36.8, "HSE06": 33.6}, {"member": "0%", "r²SCAN+rVV10": 34.6, "r²SCAN": 32.1, "PBEsol": 35.5, "LDA": 36.6, "HSE06": 29.8}, {"member": "1%", "note": "Its own record lists a doubt. In r²SCAN the band by the tetragonal structure settled on another way than in r²SCAN+rVV10, so its top (15.4 meV per formula unit) isn't counted as this route's barrier. In PBEsol the band by the tetragonal structure settled on another way than in r²SCAN+rVV10, so its top (30.6 meV per formula unit) isn't counted as this route's barrier.", "r²SCAN+rVV10": 29.0, "LDA": 34.0, "HSE06": 24.3}, {"member": "2%", "note": "The polar phase isn't kept in r²SCAN. Its own record lists a doubt. In r²SCAN+rVV10 the band by the tetragonal structure passes through a structure 36 meV per formula unit below both polar states. The barrier that is given counts from the start, and the climb out of that structure is larger.", "r²SCAN+rVV10": 12.6, "PBEsol": 10.6, "LDA": 15.5, "HSE06": 7.1}, {"member": "3%", "note": "No value, as the polar phase relaxed to a structure nearer to the monoclinic phase."}], "agreement": {"margin": 2.0, "all methods": {"on_each_member's_sign": {"agree": 6, "disagree": 0}, "on_each_pair's_order": {"agree": 13, "disagree": 0, "too_close_to_tell": 2}}, "LDA against r²SCAN+rVV10": {"on_each_member's_sign": {"agree": 6, "disagree": 0}, "on_each_pair's_order": {"agree": 13, "disagree": 0, "too_close_to_tell": 2}, "mean_difference": -1.03, "mean_absolute_difference_as_percent_of_the_mean_size": 11.2, "mean_absolute_difference_in_changes_between_members_as_percent_of_their_mean_size": 28.2}, "HSE06 against r²SCAN+rVV10": {"on_each_member's_sign": {"agree": 6, "disagree": 0}, "on_each_pair's_order": {"agree": 15, "disagree": 0}, "mean_difference": -5.53, "mean_absolute_difference_as_percent_of_the_mean_size": 14.3, "mean_absolute_difference_in_changes_between_members_as_percent_of_their_mean_size": 3.8}, "PBEsol against r²SCAN+rVV10": {"on_each_member's_sign": {"agree": 5, "disagree": 0}, "on_each_pair's_order": {"agree": 10, "disagree": 0}, "mean_difference": -2.84, "mean_absolute_difference_as_percent_of_the_mean_size": 7.9, "mean_absolute_difference_in_changes_between_members_as_percent_of_their_mean_size": 16.1}, "r²SCAN against r²SCAN+rVV10": {"on_each_member's_sign": {"agree": 4, "disagree": 0}, "on_each_pair's_order": {"agree": 6, "disagree": 0}, "mean_difference": -1.85, "mean_absolute_difference_as_percent_of_the_mean_size": 3.9, "mean_absolute_difference_in_changes_between_members_as_percent_of_their_mean_size": 2.7}}}, {"quantity": "the barrier to uniform reversal across the cation planes, in meV per formula unit", "methods_and_checks": ["DFT, from structures that the learned potential PET-MAD proposed. Each semilocal functional has its own relaxations, and any other method is a single point on those of r²SCAN+rVV10. A film is a bulk cell, strained from its own composition's stress-free polar phase. A barrier is its top over the starting state, so it leaves out the larger climb from any lower structure on the way. Barriers have no measured values. The nearest checks against measurements follow, for r²SCAN+rVV10. The steepest slope of a uniform reversal's energy against its polarisation, on the route where it's least, against the coercive fields along c of (111) HfO2 films with Ce, Y or Zr: 7.7 times as large on 5 values (mark 50%). This missed our marks. Films switch by nuclei and moving walls."], "members": [{"member": "-3%", "r²SCAN+rVV10": 116.0, "r²SCAN": 129.4, "PBEsol": 112.6, "LDA": 107.5, "HSE06": 140.3}, {"member": "-2%", "r²SCAN+rVV10": 135.2, "r²SCAN": 150.4, "PBEsol": 134.8, "LDA": 128.7, "HSE06": 165.3}, {"member": "-1%", "r²SCAN+rVV10": 151.0, "r²SCAN": 168.5, "PBEsol": 150.8, "LDA": 143.7, "HSE06": 185.4}, {"member": "0%", "r²SCAN+rVV10": 164.8, "r²SCAN": 185.8, "PBEsol": 162.9, "LDA": 152.6, "HSE06": 203.3}, {"member": "1%", "r²SCAN+rVV10": 180.0, "r²SCAN": 205.0, "PBEsol": 175.6, "LDA": 160.2, "HSE06": 222.8}, {"member": "2%", "note": "No value, as the reversed state distorted past our own limits for counting it as that phase, or changed its variant."}, {"member": "3%", "note": "No value, as the polar phase relaxed to a structure nearer to the monoclinic phase."}], "agreement": {"margin": 2.0, "all methods": {"on_each_member's_sign": {"agree": 5, "disagree": 0}, "on_each_pair's_order": {"agree": 10, "disagree": 0}}, "r²SCAN against r²SCAN+rVV10": {"on_each_member's_sign": {"agree": 5, "disagree": 0}, "on_each_pair's_order": {"agree": 10, "disagree": 0}, "mean_difference": 18.4, "mean_absolute_difference_as_percent_of_the_mean_size": 12.3, "mean_absolute_difference_in_changes_between_members_as_percent_of_their_mean_size": 18.4}, "PBEsol against r²SCAN+rVV10": {"on_each_member's_sign": {"agree": 5, "disagree": 0}, "on_each_pair's_order": {"agree": 10, "disagree": 0}, "mean_difference": -2.06, "mean_absolute_difference_as_percent_of_the_mean_size": 1.4}, "LDA against r²SCAN+rVV10": {"on_each_member's_sign": {"agree": 5, "disagree": 0}, "on_each_pair's_order": {"agree": 10, "disagree": 0}, "mean_difference": -10.9, "mean_absolute_difference_as_percent_of_the_mean_size": 7.3, "mean_absolute_difference_in_changes_between_members_as_percent_of_their_mean_size": 20.0}, "HSE06 against r²SCAN+rVV10": {"on_each_member's_sign": {"agree": 5, "disagree": 0}, "on_each_pair's_order": {"agree": 10, "disagree": 0}, "mean_difference": 34.0, "mean_absolute_difference_as_percent_of_the_mean_size": 22.8, "mean_absolute_difference_in_changes_between_members_as_percent_of_their_mean_size": 28.8}}}, {"quantity": "the barrier on the lowest free path found, in meV per formula unit", "methods_and_checks": ["DFT, from structures that the learned potential PET-MAD proposed. Each semilocal functional has its own relaxations, and any other method is a single point on those of r²SCAN+rVV10. A film is a bulk cell, strained from its own composition's stress-free polar phase. A barrier is its top over the starting state, so it leaves out the larger climb from any lower structure on the way. On a free path the rows of atoms needn't reverse in step, so its barrier depends on the cell's size. The main method is r²SCAN+rVV10. The other methods have only the saddle that is highest in the main one. Barriers have no measured values. The nearest checks against measurements follow, for r²SCAN+rVV10. The steepest slope of a uniform reversal's energy against its polarisation, on the route where it's least, against the coercive fields along c of (111) HfO2 films with Ce, Y or Zr: 7.7 times as large on 5 values (mark 50%). This missed our marks. Films switch by nuclei and moving walls."], "members": [{"member": "-3%", "note": "Its own record lists a doubt. On the free path HSE06 has only a point at the r²SCAN+rVV10 top, and is much lower there. Its own top may lie elsewhere on that path and be higher.", "r²SCAN+rVV10": 22.2, "r²SCAN": 21.0, "PBEsol": 18.9, "LDA": 14.2, "HSE06": 15.4}, {"member": "-2%", "r²SCAN+rVV10": 19.7, "r²SCAN": 19.3, "PBEsol": 19.8, "LDA": 16.2, "HSE06": 15.4}, {"member": "-1%", "r²SCAN+rVV10": 19.4, "r²SCAN": 18.7, "PBEsol": 20.5, "LDA": 17.8, "HSE06": 16.1}, {"member": "0%", "r²SCAN+rVV10": 19.5, "r²SCAN": 17.8, "PBEsol": 20.4, "LDA": 19.2, "HSE06": 15.7}, {"member": "1%", "note": "Its own record lists a doubt. In PET-MAD the free path passes through a structure 46 meV per formula unit below both polar states. The barrier that is given counts from the start, and the climb out of that structure is larger. The structure found as the free path's top lies no higher than an end of its path in HSE06 (-3.6 meV per formula unit), so it's no top there, and isn't given as a barrier.", "r²SCAN+rVV10": 10.3, "r²SCAN": 1.1, "PBEsol": 4.2, "LDA": 14.3}, {"member": "2%", "note": "The polar phase isn't kept in r²SCAN. Its rows are in step at its top. Not every route had a reversed state to search towards. Its own record lists a doubt. In PET-MAD the free path passes through a structure 64 meV per formula unit below both polar states. The barrier that is given counts from the start, and the climb out of that structure is larger. The structure found as the free path's top lies no higher than an end of its path in HSE06 (-1.4 meV per formula unit), so it's no top there, and isn't given as a barrier.", "r²SCAN+rVV10": 0.8, "PBEsol": 0.3, "LDA": 2.6}, {"member": "3%", "note": "No value, as the polar phase relaxed to a structure nearer to the monoclinic phase."}], "agreement": {"margin": 2.0, "all methods": {"on_each_member's_sign": {"agree": 4, "disagree": 0, "too_close_to_tell": 2}, "on_each_pair's_order": {"agree": 7, "disagree": 2, "too_close_to_tell": 6}}, "PBEsol against r²SCAN+rVV10": {"on_each_member's_sign": {"agree": 5, "disagree": 0, "too_close_to_tell": 1}, "on_each_pair's_order": {"agree": 9, "disagree": 0, "too_close_to_tell": 6}, "mean_difference": -1.3, "mean_absolute_difference_as_percent_of_the_mean_size": 13.1, "mean_absolute_difference_in_changes_between_members_as_percent_of_their_mean_size": 36.4}, "LDA against r²SCAN+rVV10": {"on_each_member's_sign": {"agree": 5, "disagree": 0, "too_close_to_tell": 1}, "on_each_pair's_order": {"agree": 7, "disagree": 2, "too_close_to_tell": 6}, "mean_difference": -1.27, "mean_absolute_difference_as_percent_of_the_mean_size": 20.9, "mean_absolute_difference_in_changes_between_members_as_percent_of_their_mean_size": 57.1}, "r²SCAN against r²SCAN+rVV10": {"on_each_member's_sign": {"agree": 4, "disagree": 0, "too_close_to_tell": 1}, "on_each_pair's_order": {"agree": 6, "disagree": 0, "too_close_to_tell": 4}, "mean_difference": -2.64, "mean_absolute_difference_as_percent_of_the_mean_size": 14.5, "mean_absolute_difference_in_changes_between_members_as_percent_of_their_mean_size": 77.2}, "HSE06 against r²SCAN+rVV10": {"on_each_member's_sign": {"agree": 4, "disagree": 0}, "on_each_pair's_order": {"agree": 0, "disagree": 0, "too_close_to_tell": 6}, "mean_difference": -4.55, "mean_absolute_difference_as_percent_of_the_mean_size": 22.5, "mean_absolute_difference_in_changes_between_members_as_percent_of_their_mean_size": null}}}, {"quantity": "the polarisation that reverses by the tetragonal structure, in μC/cm²", "methods_and_checks": ["DFT, from structures that the learned potential PET-MAD proposed. Each semilocal functional has its own relaxations, and any other method is a single point on those of r²SCAN+rVV10. A film is a bulk cell, strained from its own composition's stress-free polar phase. The nearest checks against measurements follow, for r²SCAN+rVV10. The polarisation by the tetragonal route, against spontaneous ones inferred from Y-doped HfO2 films: 12% off on 3 values (mark 20%). This met our marks. That polarisation, against √3 times the remanent one of (111) HfO2 films with Ce, Y or Zr: 2.1 times as large on 5 values (mark 20%); the changes are 46% off; 2 of 2 go the right way. This missed our marks. A remanent value counts only the part of a film that is polar and switches."], "members": [{"member": "-3%", "r²SCAN+rVV10": 57.4, "r²SCAN": 55.7, "PBEsol": 57.9, "LDA": 59.8}, {"member": "-2%", "r²SCAN+rVV10": 52.7, "r²SCAN": 50.6, "PBEsol": 53.6, "LDA": 55.6}, {"member": "-1%", "r²SCAN+rVV10": 48.8, "r²SCAN": 46.4, "PBEsol": 49.8, "LDA": 52.4}, {"member": "0%", "r²SCAN+rVV10": 44.8, "r²SCAN": 42.0, "PBEsol": 46.0, "LDA": 49.1}, {"member": "1%", "r²SCAN+rVV10": 40.5, "r²SCAN": 37.3, "PBEsol": 41.8, "LDA": 45.5}, {"member": "2%", "note": "The polar phase isn't kept in r²SCAN.", "r²SCAN+rVV10": 36.0, "PBEsol": 37.3, "LDA": 41.6}, {"member": "3%", "note": "No value, as the polar phase relaxed to a structure nearer to the monoclinic phase."}], "agreement": {"margin": 0.3, "all methods": {"on_each_member's_sign": {"agree": 6, "disagree": 0}, "on_each_pair's_order": {"agree": 15, "disagree": 0}}, "PBEsol against r²SCAN+rVV10": {"on_each_member's_sign": {"agree": 6, "disagree": 0}, "on_each_pair's_order": {"agree": 15, "disagree": 0}, "mean_difference": 1.03, "mean_absolute_difference_as_percent_of_the_mean_size": 2.2, "mean_absolute_difference_in_changes_between_members_as_percent_of_their_mean_size": 3.7}, "LDA against r²SCAN+rVV10": {"on_each_member's_sign": {"agree": 6, "disagree": 0}, "on_each_pair's_order": {"agree": 15, "disagree": 0}, "mean_difference": 3.97, "mean_absolute_difference_as_percent_of_the_mean_size": 8.5, "mean_absolute_difference_in_changes_between_members_as_percent_of_their_mean_size": 15.6}, "r²SCAN against r²SCAN+rVV10": {"on_each_member's_sign": {"agree": 5, "disagree": 0}, "on_each_pair's_order": {"agree": 10, "disagree": 0}, "mean_difference": -2.44, "mean_absolute_difference_as_percent_of_the_mean_size": 5.0, "mean_absolute_difference_in_changes_between_members_as_percent_of_their_mean_size": 8.9}}}, {"quantity": "the polarisation that reverses across the cation planes, in μC/cm²", "methods_and_checks": ["DFT, from structures that the learned potential PET-MAD proposed. Each semilocal functional has its own relaxations, and any other method is a single point on those of r²SCAN+rVV10. A film is a bulk cell, strained from its own composition's stress-free polar phase. The nearest checks against measurements follow, for r²SCAN+rVV10. The polarisation by the tetragonal route, against spontaneous ones inferred from Y-doped HfO2 films: 12% off on 3 values (mark 20%). This met our marks. That polarisation, against √3 times the remanent one of (111) HfO2 films with Ce, Y or Zr: 2.1 times as large on 5 values (mark 20%); the changes are 46% off; 2 of 2 go the right way. This missed our marks. A remanent value counts only the part of a film that is polar and switches."], "members": [{"member": "-3%", "r²SCAN+rVV10": 72.3, "r²SCAN": 73.2, "PBEsol": 72.0, "LDA": 72.8}, {"member": "-2%", "r²SCAN+rVV10": 74.1, "r²SCAN": 75.5, "PBEsol": 73.5, "LDA": 73.7}, {"member": "-1%", "r²SCAN+rVV10": 75.5, "r²SCAN": 77.2, "PBEsol": 74.7, "LDA": 74.3}, {"member": "0%", "r²SCAN+rVV10": 77.1, "r²SCAN": 79.2, "PBEsol": 76.1, "LDA": 75.1}, {"member": "1%", "r²SCAN+rVV10": 79.0, "r²SCAN": 81.6, "PBEsol": 77.9, "LDA": 76.3}, {"member": "2%", "note": "No value, as the reversed state distorted past our own limits for counting it as that phase, or changed its variant."}, {"member": "3%", "note": "No value, as the polar phase relaxed to a structure nearer to the monoclinic phase."}], "agreement": {"margin": 0.3, "all methods": {"on_each_member's_sign": {"agree": 5, "disagree": 0}, "on_each_pair's_order": {"agree": 10, "disagree": 0}}, "r²SCAN against r²SCAN+rVV10": {"on_each_member's_sign": {"agree": 5, "disagree": 0}, "on_each_pair's_order": {"agree": 10, "disagree": 0}, "mean_difference": 1.74, "mean_absolute_difference_as_percent_of_the_mean_size": 2.3, "mean_absolute_difference_in_changes_between_members_as_percent_of_their_mean_size": 25.0}, "PBEsol against r²SCAN+rVV10": {"on_each_member's_sign": {"agree": 5, "disagree": 0}, "on_each_pair's_order": {"agree": 10, "disagree": 0}, "mean_difference": -0.76, "mean_absolute_difference_as_percent_of_the_mean_size": 1.0, "mean_absolute_difference_in_changes_between_members_as_percent_of_their_mean_size": 12.2}, "LDA against r²SCAN+rVV10": {"on_each_member's_sign": {"agree": 5, "disagree": 0}, "on_each_pair's_order": {"agree": 10, "disagree": 0}, "mean_difference": -1.16, "mean_absolute_difference_as_percent_of_the_mean_size": 1.8, "mean_absolute_difference_in_changes_between_members_as_percent_of_their_mean_size": 48.8}}}]}